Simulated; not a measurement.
{"fragment": "Cl", "formula": "Cl", "covered_by": "Br*, 10 in the cell, or 7.4 a nm²", "face": "Mo₃Si(110)", "about": "Part of a network of reactions for the thermal atomic layer deposition of Mo3Si on itself. The slab was cut from the crystal at rev-vdW-DF2's lattice (a = 4.891 Å), and is 6.7 Å thick, with its lowest 44% of atoms held and Si outermost. In rev-vdW-DF2 it had the lowest surface energy of 15 endings of 5 low-index faces that aren't polar, each in its smallest cell, at chemical potentials midway between those of the film's equilibria with its two neighbouring solids. In rev-vdW-DF2's tests of this slab with Cl, CO and an adatom, a finer k-mesh than the energies' moved an energy of adsorption by up to 0.008 eV (0.5%), a wider cell (where the site was the same) by 0.005 eV (0.3%), and more held layers by 0.05 eV (3.1%), where the percentages are of those energies' mean size.", "method": "Plane-wave PAW DFT in our DFT code. rev-vdW-DF2 made the structures and vibrations, from starts that learned potentials proposed, and r²SCAN+rVV10, optB88-vdW and RPBE are single points on those structures. optB88-vdW is close kin to rev-vdW-DF2, so their agreement shows little. RPBE has no dispersion, so it binds large fragments too weakly, to the slab and to each other. A star marks what is adsorbed. Energies are electronic, with no zero-point energy unless they say so. PET-MAD ran with D3 dispersion. The slab is Mo48Si24, with its lowest 32 atoms held, in a cell of 1.35 nm² by 22.5 Å, with a dipole correction. Its k-mesh is 2×2 shifted for structures and 3×3 shifted for energies, which are extrapolated from a Gaussian smearing of 0.2 eV. Each energy had a search for lower electronic states. rev-vdW-DF2's also tested for a magnet, and the other methods have spin only where it found one. In a bond or a structure the slab's atoms are marked (s) and the layer's (l), and z is from the slab's highest atom under the layer alone. Atoms count as bonded within 1.22 times the sum of their covalent radii plus 0.1 Å, and hollows of different stacking aren't told apart. Wavenumbers are with the slab held still, so by the reduced mass the stretch of a bond to one of its atoms is too low, by up to about half where that atom is much the lighter. The layer is held still too, so the stretch of a heavy atom's bond to one of its light atoms can be several times too low. The layer's copies are spectators, and whatever the equation names is added to them. Every structure has that same count, which stay whole on the slab but are arranged anew, and its energy is taken against the layer alone, as its own search arranged it, which needn't be the lowest way. What is added can squeeze the spectators into the rest of a small cell, which can cost more than on a wide face at this coverage. Only a metal atom that is added, bare or in a complex, may bond to spectators, and not if one of its ligands is their like. Any other bond to one counts as another species, and so as another step. Whether such a layer would form, or last at a process's temperature, isn't tested here.", "the_layer_alone_in_rev-vdW-DF2": {"copies_by_their_bonds": {"Br to 1 Mo and 1 Si": 6, "Br to 1 Mo": 2, "Br to 1 Si": 2}}, "known_errors": ["Against 9 binding energies of H, O and small molecules on Ru, Rh and Ir, derived from measurements, the mean absolute error was 0.33 eV (29% of the mean size) in rev-vdW-DF2, 0.49 (43%) in r²SCAN+rVV10, 0.33 (29%) in optB88-vdW and 0.29 (25%) in RPBE. In rev-vdW-DF2, all of them were too strong. RPBE's error is mostly that of NH₃ and two alkanes, which it binds too weakly or not at all. In rev-vdW-DF2, 7 differences between them of over 0.2 eV (0.61 on average) were 25% off, and 100% had the right sign. So rev-vdW-DF2 missed our pass mark (0.2 eV and 25%, with differences under 50% off and 85% right in sign). Trends between faces are barely tested. No measured case had a halogen, a precursor or a large ligand, or was on Mo or a compound.", "That check is of clean faces. Among spectators only two values were checked, water's binding among O on Ru and CO's barrier to burning among O on Rh (with 0.44 of a layer, against the measured 0.5), and the mean absolute error was 0.18 eV (20% of the mean size) in rev-vdW-DF2, 0.33 (37%) in r²SCAN+rVV10, 0.18 (21%) in optB88-vdW and 0.27 (30%) in RPBE. These are too few for a pass.", "A lower arrangement may exist. A fragment that is no step's reactant has seldom had such a start.", "Of 161 random states and tops on covered faces, a search twice as long from another seed found one lower by over 0.1 eV for 29 (18%), by 1.12 eV at most, and only a higher one for 25. It found one for 1 of the 2 that had none.", "In 14 random cases with no spin in the narrower cells, VASP's r²SCAN+rVV10 gave the saddles' heights over their two ends within 0.008 eV of this program's on average (1.0% of their mean size), and 0.04 eV at worst."], "search": "The learned potential PET-MAD relaxed 60 starts, and then 32 changes to the lowest. Some were set aside, as it bonded to a spectator (3 starts). Another learned potential relaxed the lowest again. DFT relaxed 5 of the proposed structures.", "reaction": "Cl(g) → Cl*", "its_energy_eV": {"covered": {"rev-vdW-DF2": -2.45, "r²SCAN+rVV10": -2.5, "optB88-vdW": -2.37, "RPBE": -1.68, "range": "0.82 eV, 36% of their mean size (0.13 eV without RPBE)", "signs": "agree"}, "clean": {"rev-vdW-DF2": -3.34, "r²SCAN+rVV10": -3.35, "optB88-vdW": -3.31, "RPBE": -2.87}}, "rise_from_the_clean_face_eV": {"rev-vdW-DF2": 0.89, "r²SCAN+rVV10": 0.85, "optB88-vdW": 0.94, "RPBE": 1.19, "range": "0.34 eV, 35% of their mean size (0.09 eV without RPBE)", "signs": "agree"}, "in_rev-vdW-DF2": {"bonded": "Cl to 1 Si", "bonded_on_the_clean_face": "Cl to 1 Mo and 1 Si", "bonds_to_the_slab_Å": {"Cl1–Si(s)": [2.12]}, "bader_charge_e": -0.71, "work_function_eV": {"the_layer_alone": 5.41, "with_it": 5.43}, "to_the_nearest_spectators_Å": ["Cl1–Br(l) 3.20", "Cl1–Br(l) 3.23", "Cl1–Br(l) 3.54"], "structure_Å": "Cl1 0.00 0.00 2.08; Si(s) 0.21 0.26 -0.01; Br(l) 2.75 -1.58 1.63; Br(l) -2.25 2.28 1.64; Br(l) -1.00 -3.37 1.70"}, "run_times": ["a search for a fragment's layers with the learned potential PET-MAD (92 atoms): 2,892 s on 16 vCPUs (AMD EPYC).", "anneals by molecular dynamics, and relaxations with a learned potential, and not DFT (82 atoms): 86 s on one shared H100.", "relaxations with a learned potential, and not DFT, 2 runs (82 to 83 atoms): 2 s each on one shared H100.", "rev-vdW-DF2 relaxation of a slab in our DFT code, 10 runs (82 to 83 atoms): 72 to 225 s each on 16 vCPUs (AMD EPYC, Intel Xeon).", "rev-vdW-DF2 single point on a slab in our DFT code, with a search for lower electronic states, 4 runs (82 to 83 atoms): 25 to 367 s each on 16 vCPUs (AMD EPYC).", "a search for a fragment's poses with the learned potential PET-MAD (73 atoms): 57 s on 16 vCPUs (AMD EPYC).", "a search for a fragment's poses among spectators with the learned potential PET-MAD (83 atoms): 303 s on 16 vCPUs (Intel Xeon).", "r²SCAN+rVV10 single point on a slab in our DFT code, with a search for lower electronic states, 2 runs (82 to 83 atoms): 207 to 239 s each on 16 vCPUs (AMD EPYC, Intel Xeon).", "optB88-vdW single point on a slab in our DFT code, with a search for lower electronic states, 2 runs (82 to 83 atoms): 41 to 69 s each on 16 vCPUs (AMD EPYC).", "RPBE single point on a slab in our DFT code, with a search for lower electronic states, 2 runs (82 to 83 atoms): 31 to 42 s each on 16 vCPUs (AMD EPYC).", "rev-vdW-DF2 force constants of an adsorbate by finite differences in our DFT code (83 atoms): 119 s on 16 vCPUs (AMD EPYC)."]}